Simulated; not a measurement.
{"formula": "LiAgMnCl4", "space_group": "Imma", "property": "a calculation that gave no result", "of": {"calculation": "magnetocrystalline anisotropy", "settings": {"functional": "r2SCAN", "self-consistent": false}}, "method": {"name": "magnetocrystalline anisotropy, for the crystal as relaxed in r²SCAN+U (U = 1.7 eV on Mn)", "program": "dft"}, "notes": ["The remaining notes are on the crystal's structure and ground state.", "In our tests on five chlorides and bromides, the gap in r²SCAN with a U was up to 1.5 eV too narrow.", "r²SCAN+U can choose the wrong magnetic order, or give one to a crystal that really has none."], "structure": {"cell": {"a": 7.488, "b": 7.722, "c": 10.839}, "sites": [["Li", "4c", 0.25, 0.25, 0.25], ["Ag", "4e", 0, 0.25, 0.6477], ["Mn", "4a", 0, 0, 0], ["Cl", "8h", 0, 0.0288, 0.2306], ["Cl", "8i", 0.23, 0.25, 0.0041]], "relaxed_in": "r²SCAN+U (U = 1.7 eV on Mn)", "starting_structure": "a calculated one from the Alexandria database"}, "ground_state": {"method": "r²SCAN+U", "program": "dft", "energy_above_hull_meV_per_atom": 10, "magnetic_order": "antiferromagnetic"}, "notes_on_the_results": {"notes": ["The anisotropy is not settled, since the spins' response to spin–orbit coupling comes out unstable. An unstable response may be the method's fault, or the calculated collinear order may be no minimum."]}, "run_times": {"this_calculation": ["r²SCAN single point with force-theorem magnetic anisotropy, stopped by an error, 3 runs (28 atoms, 3×3×3 k-mesh, spin-polarised): 79 s to 1.8 min each on 16 vCPUs (Intel Xeon), summing to 4.6 min."]}}